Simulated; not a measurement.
{"material": "amorphous Sb₆₀S₄₀", "family": "infrared chalcogenide glasses", "design": {"base": "S", "second": "Sb", "second_percent": 60, "third": null, "third_percent": 0, "fourth": null, "fourth_percent": 0}, "nominal_atomic_percent": {"S": 40.0, "Sb": 60.0}, "method": "One cell of this glass, which learned potentials quenched from the melt and DFT then relaxed. One cell's values scatter about the glass's. The melts were cooled under a load, which was chosen to bring six trial glasses near their measured densities. So fast a quench leaves more disorder than a real glass has, and the composition may really crystallise or unmix. VASP then calculated the cells in r²SCAN+rVV10 at one k-point, without spin. A learned potential proposes how the ions follow a strain or a field, and directions in which it slides are pinned. That can leave one cell's modulus a fifth too high. The moduli are Voigt's averages, an upper bound. Neighbours are counted within 0.4 Å of the sum of their covalent radii but not across four-membered rings, and their means are over the atoms. The mean bond length averages each kind of bond's median. The formation energy is from the elements' crystals and molecules, with no correction. The electrons' responses are plain r²SCAN's. The spectrum is of independent electrons on a finer mesh, with the empty bands raised by HSE06's shift. Tauc's line is fitted where α is 100,000 to 400,000 per cm. The index is at 1550 nm, from that spectrum alone. The index leaves out the defects' absorption, below the Tauc gap or under 0.25 eV in r²SCAN. A nearly gapless cell's index can be a fifth from the others'.", "check_against_measurements": {"summary": "Against measurements on chalcogenide films and glasses, this method's mean error, and its root-mean-square error in a change, were: density 3% low and 4% (32 cases, and 1 with no value); Young's modulus 14% low and 20% (32 cases); index 7% high and 11% (18 cases); dielectric constant κ 4% high and 24% (8 cases, and 2 with no value); Tauc gap 22% low and 29% (27 cases). Over amorphous materials of all sorts, they were 1% high and 2% for 50 bond lengths, and 1% high and 13% for 53 coordination numbers. Between like materials the Tauc gap did no better than predicting no change. There were too few cases to judge dielectric constant κ. No formation energy or thermal conductivity was compared.", "properties": {"density": {"bar": "met", "least_change_taken_as_resolved": "10%"}, "Young's modulus": {"bar": "missed, with an error in a change of 20%, against a bar of 13% and 44% for predicting no change", "least_change_taken_as_resolved": "22%"}, "refractive index": {"bar": "missed, with an error in a change of 11%, against a bar of 3.5% and 22% for predicting no change", "least_change_taken_as_resolved": "13%"}, "mean bond length": {"bar": "missed, with an error in a change of 2.7% among films, against a bar of 2% and 22% for predicting no change", "least_change_taken_as_resolved": "4%"}, "mean coordination number": {"bar": "missed, with an error in a change of 13% (15% among films), against a bar of 10% and 69% for predicting no change", "least_change_taken_as_resolved": "17%"}}, "failed": {"Tauc gap, between like materials": "an error in a change of 29%, against a bar of 9% and 24% for predicting no change"}}, "atoms_in_the_cell": {"S": 40, "Sb": 60}, "density_g_per_cm3": 4.971, "youngs_modulus_gpa": 26.789, "mean_coordination": 2.72, "mean_bond_length_angstrom": 2.671, "formation_energy_ev_per_atom": -0.074, "refractive_index": 4.163, "tauc_gap_ev": 0.711, "bulk_modulus_gpa": 20.146, "shear_modulus_gpa": 10.478, "hse06_gap_between_levels_at_gamma_ev": 0.559, "failures": ["It gave no response to a field. The electrons didn't reach self-consistency."], "structure_from_the_learned_potential": {"cubic_cell_side_angstrom": 14.157, "positions_angstrom": {"S": [[11.363, 14.073, 6.314], [13.075, 10.971, 3.4], [13.831, 13.553, 12.567], [3.218, 10.043, 7.056], [6.676, 12.079, 0.947], [6.387, 6.882, 8.331], [13.221, 2.143, 3.981], [10.933, 13.664, 9.845], [3.517, 10.74, 1.192], [9.145, 8.038, 2.999], [12.298, 9.994, 14.146], [10.44, 13.027, 0.848], [13.674, 2.624, 7.711], [12.644, 7.562, 3.05], [6.795, 13.56, 9.8], [9.669, 1.768, 3.337], [1.972, 12.907, 3.472], [2.289, 12.166, 10.013], [8.765, 10.174, 13.756], [0.356, 5.308, 10.606], [8.597, 4.938, 4.918], [3.341, 8.83, 12.708], [9.415, 5.765, 9.888], [5.441, 0.785, 12.934], [8.081, 1.454, 7.137], [13.93, 5.0, 5.334], [1.463, 8.573, 9.793], [12.04, 7.812, 9.659], [5.912, 1.34, 2.479], [6.158, 3.058, 9.801], [13.965, 8.697, 6.287], [13.11, 10.811, 10.631], [7.788, 8.792, 10.876], [2.567, 13.695, 6.899], [7.027, 10.306, 7.764], [10.974, 6.717, 6.416], [12.214, 1.91, 0.738], [12.04, 5.662, 13.085], [5.261, 11.432, 11.86], [10.62, 10.71, 7.596]], "Sb": [[8.078, 1.473, 9.601], [10.915, 1.292, 12.864], [0.932, 11.444, 11.958], [5.291, 3.764, 5.469], [12.78, 6.101, 8.045], [1.613, 6.519, 4.79], [2.939, 3.313, 6.996], [0.488, 13.469, 1.519], [10.365, 10.618, 1.446], [1.608, 7.148, 0.115], [8.428, 4.694, 11.858], [4.553, 12.955, 1.859], [11.915, 0.31, 2.703], [3.132, 14.155, 12.587], [8.443, 8.339, 8.524], [1.141, 10.614, 8.459], [12.264, 5.208, 3.537], [8.426, 11.834, 4.45], [8.21, 0.09, 1.957], [10.874, 4.021, 8.865], [2.42, 2.142, 10.785], [3.877, 8.657, 10.32], [3.981, 6.205, 1.542], [7.105, 4.564, 2.961], [2.611, 0.884, 4.788], [12.499, 3.261, 11.238], [4.413, 1.601, 8.788], [13.436, 7.248, 11.61], [0.325, 4.952, 1.609], [2.467, 4.92, 12.493], [2.597, 6.191, 7.514], [8.287, 2.026, 13.849], [2.417, 1.392, 0.837], [9.939, 8.841, 12.057], [4.97, 4.149, 13.997], [13.985, 1.19, 9.758], [5.537, 11.913, 4.501], [4.31, 5.798, 10.319], [11.782, 8.668, 5.126], [8.614, 12.165, 7.36], [0.889, 10.683, 4.997], [5.524, 8.826, 4.226], [5.543, 0.827, 4.823], [4.482, 12.141, 7.331], [11.615, 12.495, 11.964], [6.154, 6.326, 12.508], [5.136, 6.634, 6.204], [7.699, 3.961, 7.04], [0.462, 3.017, 13.686], [8.297, 9.012, 5.116], [9.584, 3.683, 1.703], [13.65, 0.844, 5.986], [9.791, 6.437, 13.735], [2.366, 8.939, 3.137], [5.399, 9.957, 13.849], [6.934, 7.367, 2.053], [2.636, 4.326, 3.234], [12.225, 12.537, 8.089], [0.22, 10.404, 1.353], [6.972, 13.1, 12.302]]}}, "structure_relaxed_by_dft": {"cubic_cell_side_angstrom": 14.209, "positions_angstrom": {"S": [[11.411, 14.025, 6.281], [12.787, 11.182, 3.485], [13.773, 13.759, 12.6], [2.856, 10.093, 6.871], [6.833, 12.041, 0.966], [6.342, 6.768, 8.368], [13.626, 1.921, 4.024], [10.74, 13.931, 9.822], [3.517, 11.182, 0.702], [9.216, 8.064, 2.928], [12.025, 9.168, 0.454], [10.963, 12.837, 0.72], [13.824, 2.501, 7.7], [12.881, 7.308, 3.365], [6.819, 13.743, 9.82], [9.743, 2.114, 3.418], [2.044, 12.914, 3.52], [2.263, 12.034, 10.212], [8.762, 10.179, 13.684], [0.398, 5.257, 10.534], [8.487, 5.16, 4.892], [3.231, 9.045, 12.622], [9.322, 5.289, 9.615], [5.444, 0.671, 13.114], [8.316, 1.562, 7.186], [14.14, 4.79, 5.516], [1.399, 8.341, 9.607], [11.886, 7.608, 9.786], [6.212, 1.319, 2.565], [6.158, 3.122, 9.697], [13.757, 8.9, 6.508], [13.266, 10.708, 10.864], [7.919, 8.647, 10.854], [2.661, 13.823, 6.833], [6.967, 10.124, 7.749], [10.966, 6.59, 6.475], [12.307, 1.998, 0.797], [12.26, 5.743, 13.217], [5.5, 11.427, 11.751], [10.559, 10.725, 7.757]], "Sb": [[8.169, 1.583, 9.648], [10.948, 1.601, 12.955], [0.876, 11.617, 12.258], [5.314, 3.704, 5.431], [12.827, 6.063, 8.031], [1.251, 6.915, 4.843], [2.962, 3.204, 6.967], [0.798, 13.5, 1.407], [10.227, 10.51, 1.461], [1.781, 7.416, 14.051], [8.662, 4.778, 11.915], [4.72, 13.003, 1.798], [12.43, 0.125, 2.565], [3.087, 0.11, 12.678], [8.442, 8.194, 8.497], [0.726, 10.633, 8.871], [12.454, 4.869, 3.753], [8.412, 11.743, 4.53], [8.511, 0.351, 2.186], [11.172, 3.746, 8.689], [2.533, 2.208, 10.771], [3.749, 8.661, 10.259], [3.971, 6.396, 1.485], [7.055, 4.737, 2.876], [2.757, 0.906, 4.662], [12.788, 3.462, 11.111], [4.486, 1.511, 8.771], [13.563, 7.273, 11.574], [0.194, 5.211, 1.541], [2.588, 4.893, 12.625], [2.615, 6.074, 7.43], [8.328, 2.07, 14.048], [2.542, 1.594, 0.939], [10.121, 9.034, 11.938], [5.026, 4.222, 14.121], [14.15, 1.176, 9.811], [5.525, 11.903, 4.525], [4.344, 5.825, 10.385], [11.709, 8.576, 5.196], [8.503, 12.054, 7.423], [0.61, 10.879, 5.185], [5.468, 8.739, 4.256], [5.675, 0.727, 4.903], [4.297, 11.983, 7.27], [11.385, 12.972, 12.357], [6.301, 6.347, 12.533], [5.132, 6.562, 6.166], [7.696, 4.023, 7.042], [0.453, 3.039, 13.858], [8.266, 8.901, 5.083], [9.603, 3.926, 1.724], [13.74, 0.6, 6.069], [10.042, 6.676, 13.634], [1.969, 9.405, 3.11], [5.537, 10.173, 13.887], [6.932, 7.514, 1.961], [2.439, 4.761, 3.269], [12.063, 12.66, 8.267], [14.023, 10.459, 1.454], [7.062, 13.199, 12.261]]}}, "run_times": ["melt and quench on a learned NEP in LAMMPS, and an anneal on PET-MAD-S 1.6, 6 runs (100 atoms): 838 to 1,247 s each on 4 vCPUs (AMD EPYC).", "r²SCAN+rVV10 relaxation in VASP, 6 runs (100 atoms): 512 to 1,158 s each on 16 vCPUs (AMD EPYC, Intel Xeon).", "r²SCAN response to a field in VASP, with no result, 2 runs: 4,817 to 7,685 s each on 16 vCPUs (AMD EPYC, Intel Xeon).", "r²SCAN+rVV10 elastic constants in VASP, 6 runs (100 atoms): 859 to 1,347 s each on 16 vCPUs (AMD EPYC, Intel Xeon).", "HSE06 levels in VASP, 4 runs (100 atoms): 150 to 213 s each on 16 vCPUs (AMD EPYC, Intel Xeon).", "r²SCAN optical spectrum in VASP, 4 runs (100 atoms): 359 to 629 s each on 16 vCPUs (AMD EPYC, Intel Xeon).", "r²SCAN response to a field in VASP, 2 runs (100 atoms): 1,233 to 2,987 s each on 16 vCPUs (AMD EPYC, Intel Xeon).", "r²SCAN+rVV10 force constants in VASP, with no result: 334 s on 16 vCPUs (AMD EPYC).", "r²SCAN+rVV10 force constants in VASP (100 atoms): 864 s on 16 vCPUs (AMD EPYC)."]}